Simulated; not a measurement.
{"formula": "C19H9F6O3P", "space_group": "R-3c", "property": "point defect", "of": {"defect": "S on F's site"}, "method": {"name": "r²SCAN+rVV10 supercell at one k-point, searched from several starting structures in PBEsol, corrected for its size, and set against HSE06's band edges", "program": "VASP 6.6.1, with our DFT code for the band edges and the permittivity, and pydefect 0.10.1 for the correction", "known_error": "Twenty-four acceptors' levels were 0.26 eV from measured ones on average, and mostly too deep; formation energies were 0.5 eV off for Schottky and Frenkel pairs, nearly all in halides, and a like calculation of neutral oxygen vacancies was 0.8 eV off."}, "notes": ["Charges from +1 to −1 were calculated, in a supercell of 76 atoms whose images lie 9.2 Å apart. There, at one mean-value k-point, away from Γ, VASP relaxed nine defect structures with PBEsol, and then, with r²SCAN+rVV10, the best at each charge that the defect held. A relaxation stops, often at its first step in the second functional, once it is predicted to gain under 4 meV more in the first or 8 meV in the second, and that gain is counted. One that runs out of steps may have up to 50 meV left. The size correction (after Kumagai and Oba) uses a static permittivity of 2.9 to 4.7 by axis.", "Only the nearest neighbours are listed, so longer bonds may be left out.", "The remaining notes are on the crystal's structure and ground state.", "In a crystal of molecules, the gap in r²SCAN+rVV10 was typically 35 to 45% narrower than by G₀W₀ in our tests."], "caution": "Some of these results are doubtful; see the notes after them.", "structure": {"cell": {"a": 12.756, "c": 16.429}, "sites": [["C", "6a", 0, 0, 0.25], ["C", "18e", 0.1088, 0, 0.25], ["C", "18e", 0.3227, 0, 0.25], ["C", "36f", 0.0067, 0.4513, 0.9122], ["C", "36f", 0.1075, 0.2181, 0.7481], ["H", "18e", 0.4077, 0, 0.25], ["H", "36f", 0.0783, 0.5289, 0.5914], ["P", "6b", 0, 0, 0], ["O", "18e", 0.7828, 0, 0.25], ["F", "36f", 0.0511, 0.1192, 0.057]], "relaxed_in": "r²SCAN+rVV10", "starting_structure": "a measured one from the Crystallography Open Database"}, "values": {"stable_charges": null, "transition_levels": null, "formation_energy_with_fermi_level_at_valence_band_top_eV": null, "formation_energy_with_fermi_level_in_mid_gap_eV": null}, "ground_state": {"method": "r²SCAN+rVV10", "program": "our DFT code", "energy_above_hull_meV_per_atom": 194, "magnetic_order": "none"}, "notes_on_the_results": {"notes": ["The band edges are HSE06's, by our DFT code, 2.6 eV apart. Aligned by the mean electrostatic potential, HSE06's valence-band top lies 0.34 eV below r²SCAN+rVV10's, and its conduction-band bottom 0.24 eV above r²SCAN+rVV10's, whose gap is 2.00 eV with the supercell's settings. Unless it is said below, a deep level stays put while those edges move, so its depth changes by that edge's shift.", "The defect's levels aren't settled, since at a charge of +1 the whole cell rearranged. Started from the same rearrangement, the perfect supercell gains nothing that matters in PBEsol, so the rearrangement is the defect's own, and reaches too far for this cell.", "The study goes on without counting those runs of the defect, so none of the numbers below is settled. As the Fermi level rises through the gap, the defect's charge goes from 0 to −1. (0/−1) lies 2.22 eV above the valence-band top and 0.35 eV below the conduction-band bottom. A missing state could only deepen the acceptor level.", "At a charge of −1, it has 1 P at 2.05 Å and 1 H at 2.29 Å, where F had 1 P at 1.62 Å and 1 H at 2.42 Å, and lies 0.3 Å off the site. At a charge of 0, with one unpaired electron and 77% of the atoms' spin on one S, it has 1 P at 2.16 Å and 2 H at 2.46 to 2.60 Å, where F had 1 P at 1.62 Å and 2 H at 2.42 to 2.51 Å, and lies 0.6 Å off the site.", "Formation energy, not settled: 2.09 eV with the Fermi level in mid-gap (2.09 eV at the valence-band top and 1.74 eV at the conduction-band bottom), with chemical potentials, counted from the elements at 0 K, of 0.00 eV for S and −3.18 eV for F, in equilibrium with elemental C, elemental S, solid CH₄ from the Materials Project, solid (H₃O)F from the Materials Project, solid (H₃PO₄)₂·H₂O from the Materials Project and solid (H₃O)PF₆ (structure by analogy). By these energies the crystal can't form from F₂, H₂ and O₂ at 1000 K and 1 bar (−1.09 eV for F, −0.71 eV for H and −1.10 eV for O), so, of the growths that its competing phases allow, the one that needs the least of those gases is taken, whether or not it is the best. These energies put the crystal 194 meV per atom above its competing phases of other formulas, so it is taken as level with them, which narrows the chemical potentials' range or fixes them.", "At a charge of −1 the defect can capture a hole from the valence-band top, which frees 2.22 eV. Its luminescence isn't settled, since its levels aren't, so these numbers are only for information. The atoms then move, by 4.3 amu^½ Å in mass-weighted distance, and give 0.57 eV to phonons, so the emission peaks at 1.65 eV. Of that relaxation, 0.19 eV is the correction for the cell's size, mostly for the ions' polarisation beyond it. The motion and its forces are only those within the cell. By the forces that set off that motion, the phonons' mean energy is 88 meV, and so the Huang–Rhys factor is 6.5. That makes the band 0.53 eV wide at half its height in the cold, and 0.55 eV at 300 K. The two states' parabolas cross 1.2 eV up, which is the classical barrier to capture without light. Any error in HSE06's gap passes into these energies.", "At a charge of +1 at least one starting structure didn't settle, or rearranged the whole cell, and is left out.", "These further numbers aren't settled. Another state at a charge of +1 isn't counted, since the whole cell rearranged. If it is counted, then by r²SCAN+rVV10's own states, at +1, 0 and −1, (+1/0) lies 0.95 eV above the valence-band top.", "The remaining notes are on the crystal's structure and ground state.", "Its volume ends 5% smaller than in the measured structure from which it began. The calculation leaves out thermal and zero-point expansion."]}, "run_times": {"this_property": ["Our DFT code, r²SCAN single point, 2 runs (76 atoms): 17 s (54 k-points) and 19 s (3×3×3 k-mesh) on 16 vCPUs (Intel Xeon).", "Our DFT code, r²SCAN single point with band energies, 3 runs (76 atoms): from 14 s (32 k-points, bands at 4 k-points) to 22 s (3×3×3 k-mesh, bands at 24 k-points) on 16 vCPUs (Intel Xeon), summing to 57 s.", "Our DFT code, HSE06 single point (76 atoms, 3×3×3 k-mesh): 2.5 min on 32 vCPUs (Intel Xeon).", "Our DFT code, r²SCAN DFPT Γ-point phonons, permittivity and Born charges with their ground state (76 atoms, 3×3×3 k-mesh, further k-points of its own for the field's response): 5.1 min on 16 vCPUs (Intel Xeon).", "pydefect, finite-size charge corrections, 10 runs: 2 to 3 s each on 4 vCPUs (Intel Xeon), summing to 25 s.", "Its runs, timed or not, include those on the perfect crystal, and any on an element, but not those behind its hull of competing phases."]}}